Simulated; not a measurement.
{"material": "amorphous Si₆₂Al₂₀La₁₈ oxide", "family": "silicate glasses and oxynitrides", "design": {"base": "Si", "second": "Al", "second_percent": 20, "third": "La", "third_percent": 18, "fourth": null, "fourth_percent": 0, "nitrogen": 0}, "nominal_atomic_percent": {"Al": 7.12, "La": 6.41, "O": 64.41, "Si": 22.06}, "method": "One cell of this glass, which learned potentials quenched from the melt and DFT then relaxed. One cell's values scatter about the glass's. Springs kept the hot anions from pairing. So fast a quench leaves more disorder than a real glass has, and the composition may really crystallise or unmix. VASP then calculated the cells in r²SCAN+rVV10 at one k-point, without spin. A cell counts as relaxed if no force is over 0.15 eV/Å. A learned potential proposes how the ions follow a strain or a field, and directions in which it slides are pinned. That can leave one cell's modulus a fifth too high. The moduli are Voigt's averages, an upper bound. Neighbours are counted within 1.32 times the cation's usual distance to its three nearest anions, and their means are over the cations. The mean bond length averages each kind of bond's median. The formation energy is from the elements' crystals and molecules, whose runs had their own cutoff and k-meshes, with no correction. The electrons' responses are plain r²SCAN's. The spectrum is of independent electrons on a finer mesh, with the empty bands raised by HSE06's shift. Tauc's line is fitted where α is 30,000 to 200,000 per cm, and no gap is given where it ends well below the cells' lowest transitions. The index is at 633 nm, from ε∞ in a finite field, with that spectrum's dispersion.", "check_against_measurements": {"summary": "Against measurements on dense films and bulk glasses of oxides and oxynitrides, this method's mean error, and its root-mean-square error in a change, were: density 1% low and 5% (45 cases); Young's modulus 18% low and 21% (29 cases); index 1% high and 3% (34 cases); dielectric constant κ 3% low and 37% (76 cases); Tauc gap 13% low and 23% (31 cases, and 1 with no value). Over amorphous materials of all sorts, they were 1% high and 2% for 50 bond lengths, and 1% high and 13% for 53 coordination numbers. No formation energy or thermal conductivity was compared.", "properties": {"density": {"bar": "met", "least_change_taken_as_resolved": "12%"}, "Young's modulus": {"bar": "missed, with an error in a change of 21% (23% among films), against a bar of 11% and 64% for predicting no change", "least_change_taken_as_resolved": "26%"}, "refractive index": {"bar": "missed, with an error in a change of 4.1% among films, against a bar of 3.5% and 19% for predicting no change", "least_change_taken_as_resolved": "7%"}, "dielectric constant κ": {"bar": "missed, with an error in a change of 37% (45% among films), against a bar of 15% and 90% for predicting no change", "least_change_taken_as_resolved": "45%"}, "Tauc gap": {"bar": "missed, with an error in a change of 23%, against a bar of 9% and 39% for predicting no change", "least_change_taken_as_resolved": "26%"}, "mean bond length": {"bar": "missed, with an error in a change of 2.7% among films, against a bar of 2% and 22% for predicting no change", "least_change_taken_as_resolved": "4%"}, "mean coordination number": {"bar": "missed, with an error in a change of 13% (15% among films), against a bar of 10% and 69% for predicting no change", "least_change_taken_as_resolved": "17%"}}}, "atoms_in_the_cell": {"Al": 7, "La": 7, "O": 65, "Si": 22}, "density_g_per_cm3": 3.309, "youngs_modulus_gpa": 74.228, "mean_coordination": 4.556, "mean_bond_length_angstrom": 1.906, "formation_energy_ev_per_atom": -3.169, "static_dielectric_constant": 8.054, "refractive_index": 1.63, "tauc_gap_ev": 6.372, "bulk_modulus_gpa": 62.406, "shear_modulus_gpa": 28.511, "electronic_dielectric_constant": 2.621, "hse06_gap_between_levels_at_gamma_ev": 5.558, "failures": [], "structure_from_the_learned_potential": {"cubic_cell_side_angstrom": 11.214, "positions_angstrom": {"Al": [[1.791, 6.099, 5.485], [2.563, 10.344, 7.726], [1.128, 3.291, 6.381], [2.975, 3.836, 3.877], [5.104, 7.789, 9.922], [8.686, 9.547, 9.435], [8.527, 6.3, 6.546]], "La": [[10.298, 4.52, 0.041], [9.255, 5.45, 3.436], [0.037, 1.092, 9.753], [5.388, 4.519, 8.118], [2.335, 9.06, 4.098], [3.324, 3.201, 0.571], [5.794, 0.951, 4.976]], "O": [[3.704, 7.336, 10.945], [8.686, 0.43, 1.633], [10.12, 3.213, 9.209], [4.709, 8.582, 5.817], [6.522, 2.093, 3.24], [9.487, 7.864, 2.994], [1.459, 9.794, 11.123], [1.403, 4.319, 10.631], [2.985, 2.255, 3.075], [7.946, 3.367, 7.773], [2.212, 7.193, 1.982], [1.224, 6.949, 6.856], [4.239, 10.736, 7.257], [1.261, 0.398, 4.006], [11.168, 5.457, 1.899], [8.379, 2.093, 5.493], [8.789, 10.001, 7.763], [6.828, 4.764, 2.729], [1.823, 1.728, 6.147], [4.031, 10.66, 0.047], [6.29, 10.677, 1.51], [4.268, 8.783, 1.92], [2.31, 4.63, 2.463], [4.668, 6.128, 1.922], [3.848, 11.191, 4.151], [4.655, 5.982, 6.693], [8.922, 9.581, 5.075], [0.634, 7.696, 9.494], [8.327, 3.117, 1.604], [9.766, 5.363, 7.498], [6.044, 6.277, 9.918], [10.619, 0.698, 5.726], [1.361, 3.783, 8.005], [6.6, 10.219, 6.391], [10.78, 3.297, 5.517], [4.605, 4.329, 3.916], [2.158, 4.342, 5.373], [10.372, 9.888, 9.976], [5.783, 6.659, 4.293], [7.883, 10.783, 10.43], [10.543, 2.181, 0.776], [2.554, 6.022, 8.83], [6.025, 2.966, 6.208], [8.384, 9.09, 1.093], [3.621, 3.771, 9.488], [8.803, 6.331, 1.16], [5.903, 8.803, 11.064], [9.908, 2.015, 3.391], [9.644, 6.959, 5.24], [8.0, 4.791, 5.495], [2.076, 1.248, 11.202], [10.769, 8.061, 0.618], [5.589, 3.166, 0.964], [5.461, 8.597, 8.399], [2.455, 10.932, 2.03], [8.475, 5.089, 9.792], [3.21, 6.894, 4.762], [7.676, 7.867, 6.531], [0.814, 6.259, 4.049], [1.675, 10.294, 6.168], [1.587, 0.193, 8.656], [2.681, 8.673, 8.248], [0.181, 8.946, 4.351], [8.322, 7.817, 9.594], [7.28, 5.915, 7.831]], "Si": [[5.129, 9.746, 0.845], [9.329, 7.831, 1.354], [5.244, 9.483, 7.101], [9.914, 8.409, 4.497], [7.79, 10.562, 0.803], [7.565, 6.437, 9.346], [1.018, 0.447, 5.624], [3.737, 7.323, 1.318], [2.69, 0.702, 3.307], [0.236, 8.843, 10.575], [8.07, 9.394, 6.473], [4.693, 6.992, 5.478], [5.441, 5.491, 3.212], [9.949, 2.002, 5.02], [9.15, 4.253, 8.464], [6.715, 3.193, 2.092], [2.477, 10.961, 0.394], [7.592, 3.368, 6.17], [9.398, 1.852, 1.842], [1.327, 5.912, 2.56], [1.759, 7.368, 8.33], [2.161, 4.483, 9.203]]}}, "structure_relaxed_by_dft": {"cubic_cell_side_angstrom": 11.226, "positions_angstrom": {"Al": [[1.777, 6.104, 5.493], [2.571, 10.36, 7.736], [1.122, 3.303, 6.385], [2.973, 3.834, 3.879], [5.118, 7.789, 9.935], [8.696, 9.562, 9.441], [8.535, 6.299, 6.539]], "La": [[10.293, 4.497, 0.059], [9.287, 5.465, 3.436], [0.061, 1.105, 9.785], [5.404, 4.518, 8.138], [2.35, 9.068, 4.111], [3.334, 3.227, 0.584], [5.803, 0.948, 4.99]], "O": [[3.711, 7.347, 10.953], [8.69, 0.429, 1.637], [10.143, 3.218, 9.209], [4.688, 8.583, 5.84], [6.537, 2.108, 3.262], [9.515, 7.864, 2.996], [1.457, 9.812, 11.134], [1.388, 4.322, 10.638], [2.984, 2.255, 3.078], [7.97, 3.389, 7.767], [2.214, 7.197, 1.979], [1.221, 6.961, 6.865], [4.245, 10.748, 7.267], [1.271, 0.386, 4.013], [11.18, 5.48, 1.885], [8.389, 2.096, 5.497], [8.783, 9.971, 7.759], [6.838, 4.781, 2.744], [1.814, 1.738, 6.15], [4.033, 10.636, 0.029], [6.288, 10.686, 1.507], [4.271, 8.787, 1.93], [2.307, 4.632, 2.468], [4.673, 6.136, 1.925], [3.86, 11.203, 4.157], [4.653, 5.98, 6.71], [8.925, 9.576, 5.072], [0.621, 7.738, 9.487], [8.344, 3.123, 1.633], [9.79, 5.379, 7.488], [6.066, 6.282, 9.932], [10.627, 0.688, 5.732], [1.371, 3.806, 8.003], [6.599, 10.208, 6.388], [10.782, 3.297, 5.535], [4.599, 4.339, 3.915], [2.146, 4.348, 5.367], [10.379, 9.923, 9.981], [5.77, 6.678, 4.301], [7.886, 10.78, 10.445], [10.55, 2.175, 0.779], [2.533, 6.047, 8.862], [6.035, 2.974, 6.211], [8.387, 9.1, 1.115], [3.622, 3.796, 9.504], [8.815, 6.338, 1.157], [5.918, 8.79, 11.088], [9.933, 2.006, 3.399], [9.662, 6.963, 5.242], [8.013, 4.797, 5.485], [2.097, 1.251, 11.22], [10.778, 8.093, 0.618], [5.6, 3.182, 0.978], [5.473, 8.606, 8.417], [2.474, 10.943, 2.029], [8.513, 5.105, 9.791], [3.199, 6.897, 4.773], [7.662, 7.85, 6.502], [0.807, 6.263, 4.051], [1.681, 10.309, 6.184], [1.599, 0.197, 8.667], [2.689, 8.689, 8.255], [0.19, 8.961, 4.361], [8.35, 7.829, 9.613], [7.301, 5.928, 7.843]], "Si": [[5.135, 9.741, 0.845], [9.34, 7.843, 1.356], [5.242, 9.487, 7.113], [9.936, 8.414, 4.497], [7.792, 10.57, 0.809], [7.589, 6.45, 9.36], [1.018, 0.443, 5.632], [3.739, 7.329, 1.318], [2.698, 0.699, 3.307], [0.228, 8.872, 10.582], [8.064, 9.379, 6.463], [4.681, 6.991, 5.494], [5.444, 5.504, 3.22], [9.96, 1.999, 5.027], [9.181, 4.267, 8.459], [6.727, 3.211, 2.112], [2.489, 10.969, 0.391], [7.602, 3.376, 6.164], [9.407, 1.846, 1.857], [1.328, 5.921, 2.562], [1.754, 7.391, 8.336], [2.158, 4.501, 9.214]]}}, "run_times": ["melt and quench on the learned potential PET-MAD-S 1.6 (with VASP's single points, to correct its pressure), 6 runs (101 to 104 atoms): 6,516 to 7,006 s each on 4 vCPUs (AMD EPYC).", "r²SCAN+rVV10 relaxation in VASP, 6 runs (101 to 104 atoms): 423 to 1,657 s each on 16 vCPUs (AMD EPYC).", "r²SCAN response to a field in VASP, 4 runs (101 to 104 atoms): 1,381 to 2,309 s each on 16 vCPUs (AMD EPYC, Intel Xeon).", "r²SCAN+rVV10 force constants in VASP, 4 runs (101 to 104 atoms): 502 to 904 s each on 16 vCPUs (AMD EPYC, Intel Xeon).", "r²SCAN+rVV10 elastic constants in VASP, 5 runs (101 to 104 atoms): 1,142 to 3,051 s each on 16 vCPUs (AMD EPYC, Intel Xeon).", "HSE06 levels in VASP, 4 runs (101 to 104 atoms): 128 to 234 s each on 16 vCPUs (Intel Xeon).", "r²SCAN optical spectrum in VASP, 4 runs (101 to 104 atoms): 752 to 837 s each on 16 vCPUs (AMD EPYC, Intel Xeon).", "r²SCAN+rVV10 elastic constants in VASP, with no result: 2,755 s on 16 vCPUs (AMD EPYC)."]}